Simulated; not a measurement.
{"formula": "Mn2NiCuN", "space_group": "P4/mmm", "property": "relaxed structure and formation energy", "method": {"name": "r²SCAN", "program": "dft", "known_error": "On magnetic metals in our tests, it missed measured formation enthalpies by 0.08 eV per atom and volumes by 2% on average. Its competing phases and elements may have used any of our builds. Put on one zero, their energies agreed within 0.13 meV per atom in nine of ten, but about one magnetic run in fifty ended in another state."}, "notes": ["A learned potential took the relaxation's first steps, and DFT finished it. No distortion of lower symmetry was looked for, except any that an order of spins or orbitals brings, so the crystal may be unstable against one.", "The hull is built from a list of measured and predicted phases of these elements, in the same method. Most of those were relaxed by a learned potential and then loosely by DFT, which in a few left the potential's cell as it was.", "In our tests the cohesive energies of 22 transition metals missed by 0.4 eV per atom on average, and a compound carries its elements' errors in proportion.", "The states at the Fermi level are averaged over about 0.1 eV.", "Our list of phases has no other structure of this formula, so none was compared.", "r²SCAN can give a metal moments that are too large, or that the real one lacks, and can choose the wrong order.", "r²SCAN's large moments on Mn made several metals' volumes over 5% too large in our tests."], "values": {"formation_energy_eV_per_atom": -0.294, "energy_above_hull_meV_per_atom": 68, "cohesive_energy_eV_per_atom": 4.25, "band_gap_eV": 0.0, "states_at_fermi_level_per_eV_per_atom": 0.35, "unenhanced_sommerfeld_coefficient_mJ_per_K2_per_mol_of_atoms": 0.82, "density_g_per_cm3": 7.16, "volume_Å3_per_atom": 11.42, "magnetic_order": "antiferromagnetic", "kind_of_order_is_decided_in_this_method": true, "net_moment_μB_per_formula_unit": 0.0, "dimensions_of_bonding": 3, "is_polar": false, "nearest_neighbours_Å": {"Ni–N": 1.86, "Mn–N": 1.96, "Mn–Cu": 2.7}, "neighbours": {"Mn": "2 N at 1.96 Å (180° apart), 4 Ni at 2.70 Å, 4 Cu at 2.70 Å and 4 Mn at 2.77 Å", "Ni": "2 N at 1.86 Å (180° apart), 8 Mn at 2.70 Å and 4 Cu at 2.77 Å", "Cu": "8 Mn at 2.70 Å and 4 Ni at 2.77 Å [cuboctahedron]", "N": "2 Ni at 1.86 Å and 4 Mn at 1.96 Å [NNi₂Mn₄ octahedron]"}, "shortest_distances_of_other_pairs_Å": {"Ni–Ni": 3.73, "Cu–Cu": 3.73}, "lowest_mixture_of_other_formulas": [{"formula": "Mn3N2", "space_group": "I4/mmm", "share_of_atoms": 0.5, "formation_energy_eV_per_atom": -0.585, "structure_is_from": "the Materials Project"}, {"formula": "MnNi3", "space_group": "Pm-3m", "share_of_atoms": 0.2, "formation_energy_eV_per_atom": -0.203, "structure_is_from": "the Materials Project"}, {"formula": "Cu", "share_of_atoms": 0.2}, {"formula": "MnNi", "space_group": "Pm-3m", "share_of_atoms": 0.1, "formation_energy_eV_per_atom": -0.292, "structure_is_from": "the Materials Project"}], "energy_above_that_mixture_meV_per_atom": 68}, "structure": {"cell": {"a": 3.913, "c": 3.727}, "sites": [["Mn", "2e", 0, 0.5, 0.5], ["Ni", "1a", 0, 0, 0], ["Cu", "1c", 0.5, 0.5, 0], ["N", "1b", 0, 0, 0.5]], "relaxed_in": "r²SCAN", "before_relaxation": {"source": "a calculated one from the Alexandria database", "space_group": "P4/mmm", "cell": {"a": 3.772, "c": 3.822}, "sites": [["Mn", "2e", 0, 0.5, 0.5], ["Ni", "1a", 0, 0, 0], ["Cu", "1c", 0.5, 0.5, 0], ["N", "1b", 0, 0, 0.5]]}}, "notes_on_the_results": {"notes": ["The formation energy is relative to antiferromagnetic δ-Mn (lower in r²SCAN than its usual form), ferromagnetic fcc Ni, fcc Cu and N₂ molecules."]}, "run_times": {"relaxation_and_ground_state": ["The learned potential PET-OMat, first guess at the structure, which DFT may not use (5 atoms): 9 s on 4 vCPUs (AMD EPYC).", "r²SCAN single point, 14 runs (spin-polarised): from 7 s (5 atoms, 150 k-points) to 55 s (20 atoms, 160 k-points, light settings) on 4 vCPUs (Intel Xeon), summing to 5.1 min.", "r²SCAN single point (20 atoms, 192 k-points, spin-polarised, light settings): 10 s on 16 vCPUs (AMD EPYC).", "r²SCAN relaxation (5 atoms, 686 k-points, spin-polarised, 6 steps): 50 s on 4 vCPUs (Intel Xeon).", "r²SCAN relaxation, 3 runs (spin-polarised): from 10 s (5 atoms, 1,458 k-points, 4 steps) to 15 s (10 atoms, 7×7×7 k-mesh, 6 steps) on 16 vCPUs (AMD EPYC), summing to 39 s.", "r²SCAN single point with band energies (10 atoms, 810 k-points, bands at 175 k-points, spin-polarised): 38 s on 16 vCPUs (Intel Xeon).", "Together these used 48 vCPU-minutes."]}}